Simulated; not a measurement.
{"formula": "GdLuO3", "space_group": "Pnma", "property": "pair of antisites", "of": {"defect": "Gd and Lu on each other's sites", "charge": 0}, "method": {"name": "r²SCAN supercell, relaxed in a fixed cell", "program": "dft", "known_error": "It wasn't checked against measurement; in our tests larger cells changed it by up to 0.52 eV, and may change it by more where the two atoms aren't neighbours or leave their sites."}, "notes": ["Only the neutral defect was calculated, though in a crystal with a gap a charged one may cost less.", "The remaining notes are on the crystal's structure and ground state.", "The gap in r²SCAN is typically 20 to 30% too narrow, by our tests.", "r²SCAN can choose the wrong magnetic order, or give one to a crystal that really has none."], "caution": "The crystal's structure or ground state is in some doubt; see the notes after the results.", "values": {"energy_to_exchange_two_nearby_atoms_eV": null}, "structure": {"cell": {"a": 5.905, "b": 8.263, "c": 5.632}, "sites": [["Gd", "4c", 0.0563, 0.25, 0.4805], ["Lu", "4a", 0, 0, 0], ["O", "4c", 0.4319, 0.25, 0.6406], ["O", "8d", 0.191, 0.5742, 0.6874]], "relaxed_in": "r²SCAN", "starting_structure": "a calculated one from the Materials Project"}, "ground_state": {"method": "r²SCAN", "program": "dft", "energy_above_hull_meV_per_atom": 46, "magnetic_order": "antiferromagnetic"}, "notes_on_the_results": {"notes": ["Its energy isn't settled. The crystal itself has a lower form, into which the defect lets it relax. With both atoms back on their own sites, the supercell of 80 atoms relaxes to 4 meV per atom under the crystal, or 0.29 eV in all. There O has moved furthest, by 0.28 Å, and to within 0.1 Å the space group is P2_1/c. In a supercell of 80 atoms that repeats every 11.3 Å, the calculation gave 0.48 eV for the exchange of Gd–Lu (3.42 Å). The swap is set against the supercell relaxed without it, which lies 0.29 eV under the undistorted crystal. A lone swap's energy in this crystal may be very different, so nothing here counts as a value. A learned potential (PET-OMat) gave DFT its first guess.", "The remaining notes are on the crystal's structure and ground state.", "Another structure of this formula, one built by analogy with a form of GdErO₃, in space group C2, lies 35 meV per atom below the crystal."]}, "run_times": {"this_property": ["The learned potential PET-OMat, relaxations of a supercell with an antisite pair (80 atoms, 3 defect positions): 79 s on 16 vCPUs (Intel Xeon).", "r²SCAN relaxation in a fixed cell, 4 runs (80 atoms, 8 k-points, spin-polarised): from 2.2 min (5 steps) to 4.7 min (11 steps) on 16 vCPUs (AMD EPYC), summing to 14 min.", "r²SCAN single point, 7 runs (80 atoms, spin-polarised): from 67 s (8 k-points) to 2.4 min (16 k-points) on 16 vCPUs (AMD EPYC), summing to 12 min.", "r²SCAN single point, 2 runs (20 atoms, spin-polarised): 29 s (32 k-points) and 48 s (64 k-points) on 4 vCPUs (AMD EPYC).", "Together these used 7.4 vCPU-hours.", "Its runs, timed or not, include those on the perfect crystal."]}}